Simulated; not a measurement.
{"formula": "Ta4AlC3", "space_group": "P6_3/mmc", "property": "relaxed structure and ground state", "method": {"name": "B3LYP", "program": "dft", "in_general": "The crystal is relaxed with density functional theory in a plane-wave PAW code, using B3LYP, a hybrid functional that was fitted to molecules, with a fifth of exact exchange, with spin. DFT starts from a learned potential's guess (PET-MAD or PET-OMat) where that lies near the starting structure, and from the starting structure too where the guess goes far. A few collinear magnetic orders are tried wherever a moment survives, and the relaxation keeps the starting symmetry unless such an order lowers it. All this is at 0 K, for perfectly ordered crystals, without zero-point energy, spin–orbit coupling, a Hubbard U or long-range dispersion forces. Here r²SCAN relaxes each crystal first and searches its magnetic orders. B3LYP then relaxes it again on a coarser k-mesh, and its energy is corrected to the usual mesh by the change that r²SCAN shows between the two. In HSE06, where we tested it, that leaves an error of about 2 meV per atom in an insulator, and up to 20 in a metal. Where both functionals give a crystal no moments and a gap of over 0.15 eV, and r²SCAN shows that the coarser mesh displaces its structure, that is corrected in the same way.", "caveats": ["Two forms have this group. This is β, with some Ta in trigonal prisms of C, and α is calculated apart."]}, "notes": ["B3LYP began from r²SCAN's result, and ran on a coarser k-mesh. Its energy is corrected to the usual mesh by the change that r²SCAN shows between the two, which in a metal leaves it uncertain by 5 to 20 meV per atom."], "values": {"volume_Å3_per_atom": 12.95, "density_g_per_cm3": 12.61, "formation_energy_eV_per_atom": -0.544, "band_gap_eV": 0.0, "magnetic_order": "none"}, "structure": {"cell": {"a": 3.111, "c": 24.723}, "sites": [["Ta", "4f", "1/3", "2/3", 0.0548], ["Ta", "4f", "1/3", "2/3", 0.6599], ["Al", "2c", "1/3", "2/3", 0.25], ["C", "2a", 0, 0, 0], ["C", "4e", 0, 0, 0.1106]], "relaxed_in": "B3LYP", "starting_structure": "a calculated one from the Materials Project", "before_relaxation": {"space_group": "P6_3/mmc", "cell": {"a": 3.108, "c": 24.682}, "sites": [["Ta", "4f", "1/3", "2/3", 0.0546], ["Ta", "4f", "1/3", "2/3", 0.6592], ["Al", "2c", "1/3", "2/3", 0.25], ["C", "2a", 0, 0, 0], ["C", "4e", 0, 0, 0.1103]]}}, "notes_on_the_results": {"notes": ["Relaxed Ta₄AlC₃: space group P6_3/mmc, 16 atoms in the primitive cell, 12.95 Å³ per atom, 12.61 g/cm³", "Neighbours: Ta1 has 6 C (3 at 2.25 and 3 at 2.27 Å) and 12 Ta (6 at 3.11, 3 at 3.16 and 3 at 3.25 Å) [TaC₆ trigonal prism]. Ta2 has 3 C at 2.17 Å, 3 Al at 2.86 Å and 9 Ta (6 at 3.11 and 3 at 3.16 Å). Al has 6 Ta at 2.86 Å and 6 Al at 3.11 Å [anticuboctahedron]. C1 has 6 Ta at 2.25 Å. C2 has 6 Ta (3 at 2.17 and 3 at 2.27 Å).", "Formation energy: −0.544 eV per atom, from bcc Ta (space group Im-3m), fcc Al (space group Fm-3m) and graphite (space group P6_3/mmc).", "Magnetism: no moments. No lower state with moments came from a search in r²SCAN, or from a start with high spins in B3LYP.", "r²SCAN had relaxed the crystal to 12.71 Å³ per atom.", "Band gap (B3LYP): none, so it is a metal."]}, "run_times": {"this_calculation": ["The learned potential PET-MAD, first guess at the structure, which DFT may not use (16 atoms): 8 s on 4 vCPUs (AMD EPYC).", "r²SCAN single point, 7 runs (16 atoms): from 5 s (64 k-points) to 34 s (288 k-points, spin-polarised, light settings) on 4 vCPUs (AMD EPYC), summing to 1.9 min.", "r²SCAN relaxation, 2 runs (16 atoms, 6 steps): 45 s (512 k-points) and 46 s (288 k-points) on 16 vCPUs (Intel Xeon).", "B3LYP single point, 3 runs (16 atoms, 64 k-points): from 67 s to 2.6 min (spin-polarised) on 16 vCPUs, summing to 5.0 min.", "B3LYP relaxation (16 atoms, 64 k-points, 6 steps): 2.5 min on 16 vCPUs (Intel Xeon).", "Together these used 2.5 vCPU-hours."]}}